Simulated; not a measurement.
{"material": "monolayer BiOI on Nb₂CS₂", "family": "contacts to monolayer semiconductors", "design": {"channel": "BiOI", "contact": "Nb2CS2", "face": null}, "system": "monolayer BiOI on Nb₂CS₂", "channel": "BiOI", "contact": "Nb₂CS₂", "contact_structure": "sulfur-ended MXene", "contact_face": "(0001)", "method": "One unstrained sheet on a slab of the contact, relaxed in r²SCAN+rVV10 by our DFT code, with 0.1 eV of Gaussian smearing, from a structure that the learned potential PET-MAD had chosen and relaxed. The Fermi level and the electrostatic potential are from r²SCAN+rVV10 single points in our DFT code. The work of separation is from r²SCAN+rVV10 single points on the whole and its two parts, in our DFT code. The free sheet's HSE06 band edges, from our DFT code, with spin–orbit shifts from HSE06 runs with and without the coupling in our DFT code, are placed by the electrostatic potential at the sheet's innermost atoms. The values are the cells' weighted mean. The check against measurements used spin–orbit shifts from r²SCAN+rVV10 in VASP, and wasn't repeated with the shifts that are used here.", "check_against_measurements": {"summary": "Against published spectra of 18 monolayers on clean conductors (such as those of Bruix et al.), hole barriers were 0.20 eV off (root mean square, and 0.64 at worst), and the change from one channel to another 0.13 eV off, while three monolayer transistors' electron barriers (Xing et al. and Liu et al.) were 0.16 to 0.63 eV under the calculated ones. The change from one contact to another is much less sure: in those spectra it was 0.23 eV off, no better than predicting no change (0.20), and in devices, mostly of thicker flakes that were calculated as one sheet, it was 0.34 eV off against 0.42, a gain that rests on one laboratory's series, with only 5 of 14 large calculated changes measured at half their size or more. One more measured contact gave no result, as its relaxation didn't settle. A later comparison, with one spectrum each of MoSSe, WSSe, PtTe₂, phosphorene, arsenene and PbI₂ (such as that of Sakano et al.), was worse: their hole barriers were 0.38 eV off (0.73 for phosphorene), and a change of channel 0.41 eV, against 0.73 for predicting none. Beyond those, only the dichalcogenides of Mo and W, PtSe₂, InSe and GaSe were compared. The other properties, the metallic compounds and most of the other contacts weren't.", "properties": {"electron barrier": {"bar": "missed, with an error of 0.23 eV in a change of contact in spectra, against 0.20 for predicting no change, though it met the bar in devices and, over all the spectra, for a change of channel", "least_change_taken_as_resolved": "0.45 eV"}, "hole barrier": {"bar": "missed, with an error of 0.23 eV in a change of contact in spectra, against 0.20 for predicting no change, though it met the bar in devices and, over all the spectra, for a change of channel", "least_change_taken_as_resolved": "0.45 eV"}}, "failed": {"a barrier's change between two contacts, against spectra": "an error in a change of 0.23 eV, against a bar of 0.40 and 0.20 for predicting no change, though it beat that against devices"}}, "limits": "This is an ideal, clean and static contact to an undoped sheet, unlike a metal that is evaporated straight onto one. The free sheet's edges are moved rigidly, which leaves out the contact's screening of the gap and the mixing of their states. Barriers read from transistors can be far lower. Only pure Fe, Co and Ni have spin, and no charge density wave is looked for, though a contact's free top layer can relax into one. The sheet can shift one thin slab's work function by up to about 0.3 eV.", "definitions": "The electron barrier is the sheet's conduction edge less the Fermi level, and the hole barrier the Fermi level less its valence edge. The spacing is between the two facing planes of atoms. The work of separation parts the two without letting either relax.", "free_sheet": {"structure": "matlockite type", "lattice_A": [3.984, 3.984], "ionisation_energy_eV": 6.767, "electron_affinity_eV": 4.824}, "values": {"electron_barrier_eV": 0.788, "hole_barrier_eV": 1.155, "work_function_of_slab_underside_eV": 5.787, "vacuum_level_change_on_adding_sheet_eV": -0.144, "rigid_work_of_separation_J_per_m2": 0.262, "spacing_between_outer_planes_A": null}, "cells": [{"contact_thickness": "2 layers", "contact_strains": [0.0398, -0.0435], "area_A2": 111.13, "weight": 1, "values": {"electron_barrier_eV": 0.788, "hole_barrier_eV": 1.155, "work_function_of_slab_underside_eV": 5.787, "vacuum_level_change_on_adding_sheet_eV": -0.144, "rigid_work_of_separation_J_per_m2": 0.262, "spacing_between_outer_planes_A": null}, "largest_force_eV_per_A": 0.038, "structure_from_learned_potential": {"cell_A": [[3.984, 7.969, 0.0], [-11.953, 3.984, 0.0], [0.0, 0.0, 38.252]], "symbols": ["Bi", "I", "Bi", "O", "O", "I", "Bi", "I", "Bi", "O", "O", "I", "Bi", "I", "Bi", "O", "O", "I", "Bi", "I", "Bi", "O", "O", "I", "Bi", "I", "Bi", "O", "O", "I", "Bi", "I", "Bi", "O", "O", "I", "Bi", "I", "Bi", "O", "O", "I", "S", "S", "S", "S", "S", "S", "S", "S", "S", "S", "S", "S", "Nb", "Nb", "Nb", "Nb", "Nb", "Nb", "Nb", "Nb", "Nb", "Nb", "Nb", "Nb", "C", "C", "C", "C", "C", "C", "C", "C", "C", "C", "C", "C", "Nb", "Nb", "Nb", "Nb", "Nb", "Nb", "Nb", "Nb", "Nb", "Nb", "Nb", "Nb", "S", "S", "S", "S", "S", "S", "S", "S", "S", "S", "S", "S", "S", "S", "S", "S", "S", "S", "S", "S", "S", "S", "S", "S", "Nb", "Nb", "Nb", "Nb", "Nb", "Nb", "Nb", "Nb", "Nb", "Nb", "Nb", "Nb", "C", "C", "C", "C", "C", "C", "C", "C", "C", "C", "C", "C", "Nb", "Nb", "Nb", "Nb", "Nb", "Nb", "Nb", "Nb", "Nb", "Nb", "Nb", "Nb", "S", "S", "S", "S", "S", "S", "S", "S", "S", "S", "S", "S"], "positions_A": [[-13.506, 12.347, 29.381], [-11.522, 14.344, 31.25], [-11.519, 14.336, 26.931], [-13.507, 14.338, 28.156], [-11.517, 12.346, 28.157], [-13.504, 12.344, 25.068], [-13.505, 16.331, 29.379], [-11.523, 18.329, 31.25], [-11.516, 18.319, 26.931], [-13.507, 18.322, 28.157], [-11.515, 16.331, 28.156], [-13.499, 16.326, 25.073], [-9.52, 12.346, 29.381], [-7.538, 14.344, 31.252], [-7.532, 14.336, 26.933], [-9.523, 14.338, 28.158], [-7.531, 12.347, 28.157], [-9.524, 12.346, 25.074], [-9.52, 16.328, 29.381], [-7.538, 18.329, 31.251], [-7.535, 18.322, 26.933], [-9.523, 18.323, 28.157], [-7.531, 16.331, 28.158], [-9.521, 16.345, 25.075], [-5.535, 8.36, 29.379], [-3.554, 10.36, 31.25], [-3.55, 10.352, 26.931], [-5.539, 10.354, 28.156], [-3.547, 8.363, 28.155], [-5.544, 8.37, 25.076], [-5.535, 12.344, 29.381], [-3.553, 14.344, 31.25], [-3.552, 14.337, 26.931], [-5.538, 14.338, 28.157], [-3.548, 12.345, 28.156], [-5.536, 12.354, 25.068], [-5.536, 16.332, 29.382], [-3.553, 18.329, 31.251], [-3.549, 18.32, 26.931], [-5.537, 18.322, 28.159], [-3.548, 16.33, 28.156], [-5.534, 16.319, 25.072], [-0.087, -0.092, 21.582], [1.564, 5.559, 21.583], [-0.755, 3.221, 21.582], [-3.085, 0.906, 21.582], [-1.422, 6.545, 21.581], [-3.742, 4.225, 21.582], [-6.071, 1.905, 21.581], [-4.405, 7.541, 21.582], [-6.739, 5.226, 21.583], [-9.059, 2.889, 21.58], [-7.398, 8.542, 21.582], [-9.723, 6.217, 21.581], [-10.244, 4.365, 19.954], [-8.586, 10.01, 19.956], [1.044, 3.702, 19.956], [-1.281, 1.374, 19.956], [0.379, 7.023, 19.955], [-1.944, 4.695, 19.955], [-4.27, 2.374, 19.955], [-2.608, 8.018, 19.955], [-4.934, 5.691, 19.957], [-7.258, 3.37, 19.955], [-5.597, 9.011, 19.955], [-7.923, 6.691, 19.955], [0.505, 1.836, 18.764], [2.165, 7.48, 18.765], [-0.159, 5.157, 18.765], [-2.483, 2.832, 18.764], [-0.823, 8.478, 18.765], [-3.148, 6.153, 18.764], [-5.472, 3.829, 18.765], [-3.811, 9.473, 18.764], [-6.136, 7.148, 18.764], [-8.46, 4.826, 18.765], [-6.8, 10.469, 18.764], [-9.124, 8.146, 18.765], [-0.032, -0.032, 17.574], [1.627, 5.612, 17.575], [-0.696, 3.288, 17.575], [-3.021, 0.964, 17.574], [-1.361, 6.608, 17.574], [-3.685, 4.284, 17.575], [-6.01, 1.96, 17.575], [-4.349, 7.604, 17.574], [-6.673, 5.28, 17.575], [-8.997, 2.956, 17.574], [-7.338, 8.601, 17.574], [-9.662, 6.276, 17.575], [-10.182, 4.427, 15.948], [-8.522, 10.072, 15.948], [1.107, 3.763, 15.948], [-1.218, 1.439, 15.948], [0.443, 7.084, 15.948], [-1.882, 4.759, 15.948], [-4.206, 2.435, 15.948], [-2.546, 8.08, 15.948], [-4.87, 5.755, 15.948], [-7.194, 3.431, 15.948], [-5.534, 9.076, 15.948], [-7.858, 6.751, 15.948], [0.0, 0.0, 12.645], [1.66, 5.645, 12.645], [-0.664, 3.32, 12.645], [-2.988, 0.996, 12.645], [-1.328, 6.641, 12.645], [-3.652, 4.316, 12.645], [-5.977, 1.992, 12.645], [-4.316, 7.637, 12.645], [-6.641, 5.313, 12.645], [-8.965, 2.988, 12.645], [-7.305, 8.633, 12.645], [-9.629, 6.309, 12.645], [-10.182, 4.427, 11.012], [-8.522, 10.072, 11.012], [1.107, 3.763, 11.012], [-1.218, 1.439, 11.012], [0.443, 7.084, 11.012], [-1.882, 4.759, 11.012], [-4.206, 2.435, 11.012], [-2.546, 8.08, 11.012], [-4.87, 5.755, 11.012], [-7.194, 3.431, 11.012], [-5.534, 9.076, 11.012], [-7.858, 6.751, 11.012], [0.553, 1.882, 9.82], [2.214, 7.526, 9.82], [-0.111, 5.202, 9.82], [-2.435, 2.878, 9.82], [-0.775, 8.522, 9.82], [-3.099, 6.198, 9.82], [-5.423, 3.874, 9.82], [-3.763, 9.518, 9.82], [-6.087, 7.194, 9.82], [-8.412, 4.87, 9.82], [-6.751, 10.514, 9.82], [-9.076, 8.19, 9.82], [0.0, 0.0, 8.632], [1.66, 5.645, 8.632], [-0.664, 3.32, 8.632], [-2.988, 0.996, 8.632], [-1.328, 6.641, 8.632], [-3.652, 4.316, 8.632], [-5.977, 1.992, 8.632], [-4.316, 7.637, 8.632], [-6.641, 5.313, 8.632], [-8.965, 2.988, 8.632], [-7.305, 8.633, 8.632], [-9.629, 6.309, 8.632], [-10.182, 4.427, 7.0], [-8.522, 10.072, 7.0], [1.107, 3.763, 7.0], [-1.218, 1.439, 7.0], [0.443, 7.084, 7.0], [-1.882, 4.759, 7.0], [-4.206, 2.435, 7.0], [-2.546, 8.08, 7.0], [-4.87, 5.755, 7.0], [-7.194, 3.431, 7.0], [-5.534, 9.076, 7.0], [-7.858, 6.751, 7.0]]}, "structure_after_dft": {"cell_A": [[3.984, 7.969, 0.0], [-11.953, 3.984, 0.0], [0.0, 0.0, 38.252]], "symbols": ["Bi", "I", "Bi", "O", "O", "I", "Bi", "I", "Bi", "O", "O", "I", "Bi", "I", "Bi", "O", "O", "I", "Bi", "I", "Bi", "O", "O", "I", "Bi", "I", "Bi", "O", "O", "I", "Bi", "I", "Bi", "O", "O", "I", "Bi", "I", "Bi", "O", "O", "I", "S", "S", "S", "S", "S", "S", "S", "S", "S", "S", "S", "S", "Nb", "Nb", "Nb", "Nb", "Nb", "Nb", "Nb", "Nb", "Nb", "Nb", "Nb", "Nb", "C", "C", "C", "C", "C", "C", "C", "C", "C", "C", "C", "C", "Nb", "Nb", "Nb", "Nb", "Nb", "Nb", "Nb", "Nb", "Nb", "Nb", "Nb", "Nb", "S", "S", "S", "S", "S", "S", "S", "S", "S", "S", "S", "S", "S", "S", "S", "S", "S", "S", "S", "S", "S", "S", "S", "S", "Nb", "Nb", "Nb", "Nb", "Nb", "Nb", "Nb", "Nb", "Nb", "Nb", "Nb", "Nb", "C", "C", "C", "C", "C", "C", "C", "C", "C", "C", "C", "C", "Nb", "Nb", "Nb", "Nb", "Nb", "Nb", "Nb", "Nb", "Nb", "Nb", "Nb", "Nb", "S", "S", "S", "S", "S", "S", "S", "S", "S", "S", "S", "S"], "positions_A": [[-13.51, 12.348, 29.354], [-11.517, 14.338, 31.208], [-11.519, 14.339, 26.909], [-13.51, 14.338, 28.131], [-11.519, 12.346, 28.132], [-13.507, 12.344, 25.045], [-13.511, 16.333, 29.353], [-11.518, 18.322, 31.208], [-11.516, 18.322, 26.91], [-13.51, 18.324, 28.132], [-11.518, 16.332, 28.132], [-13.507, 16.326, 25.05], [-9.526, 12.347, 29.352], [-7.533, 14.338, 31.209], [-7.532, 14.338, 26.91], [-9.526, 14.34, 28.132], [-7.533, 12.348, 28.132], [-9.527, 12.349, 25.053], [-9.525, 16.329, 29.353], [-7.533, 18.322, 31.209], [-7.535, 18.324, 26.91], [-9.526, 18.324, 28.131], [-7.534, 16.331, 28.132], [-9.533, 16.343, 25.05], [-5.541, 8.361, 29.353], [-3.548, 10.353, 31.209], [-3.549, 10.354, 26.911], [-5.542, 10.355, 28.132], [-3.548, 8.364, 28.132], [-5.546, 8.373, 25.052], [-5.541, 12.346, 29.354], [-3.548, 14.338, 31.208], [-3.551, 14.34, 26.909], [-5.541, 14.339, 28.131], [-3.55, 12.346, 28.132], [-5.545, 12.353, 25.047], [-5.542, 16.333, 29.353], [-3.548, 18.322, 31.208], [-3.548, 18.323, 26.909], [-5.541, 18.323, 28.132], [-3.55, 16.331, 28.132], [-5.536, 16.324, 25.047], [-0.07, -0.08, 21.537], [1.583, 5.57, 21.534], [-0.735, 3.238, 21.534], [-3.066, 0.919, 21.537], [-1.402, 6.56, 21.536], [-3.724, 4.238, 21.538], [-6.052, 1.917, 21.535], [-4.386, 7.555, 21.535], [-6.719, 5.237, 21.534], [-9.038, 2.906, 21.536], [-7.379, 8.555, 21.538], [-9.703, 6.231, 21.536], [-10.226, 4.393, 19.912], [-8.566, 10.037, 19.913], [1.063, 3.729, 19.911], [-1.262, 1.401, 19.913], [0.398, 7.05, 19.91], [-1.925, 4.724, 19.912], [-4.25, 2.402, 19.912], [-2.589, 8.046, 19.911], [-4.914, 5.719, 19.913], [-7.239, 3.397, 19.91], [-5.578, 9.039, 19.912], [-7.903, 6.718, 19.911], [0.516, 1.842, 18.716], [2.176, 7.487, 18.717], [-0.148, 5.163, 18.716], [-2.472, 2.838, 18.717], [-0.812, 8.484, 18.716], [-3.136, 6.158, 18.717], [-5.461, 3.835, 18.716], [-3.8, 9.479, 18.716], [-6.124, 7.154, 18.717], [-8.449, 4.831, 18.716], [-6.788, 10.475, 18.717], [-9.113, 8.152, 18.716], [-0.03, -0.043, 17.52], [1.63, 5.602, 17.52], [-0.694, 3.276, 17.52], [-3.019, 0.953, 17.521], [-1.358, 6.597, 17.52], [-3.683, 4.273, 17.52], [-6.006, 1.949, 17.52], [-4.346, 7.593, 17.52], [-6.671, 5.27, 17.521], [-8.995, 2.944, 17.52], [-7.335, 8.59, 17.52], [-9.659, 6.265, 17.52], [-10.182, 4.427, 15.895], [-8.522, 10.072, 15.895], [1.107, 3.763, 15.895], [-1.218, 1.439, 15.895], [0.443, 7.084, 15.895], [-1.882, 4.759, 15.895], [-4.206, 2.435, 15.895], [-2.546, 8.08, 15.895], [-4.87, 5.755, 15.895], [-7.194, 3.431, 15.895], [-5.534, 9.076, 15.895], [-7.858, 6.751, 15.895], [0.0, 0.0, 12.72], [1.66, 5.645, 12.72], [-0.664, 3.32, 12.72], [-2.988, 0.996, 12.72], [-1.328, 6.641, 12.72], [-3.652, 4.316, 12.72], [-5.977, 1.992, 12.72], [-4.316, 7.637, 12.72], [-6.641, 5.313, 12.72], [-8.965, 2.988, 12.72], [-7.305, 8.633, 12.72], [-9.629, 6.309, 12.72], [-10.182, 4.427, 11.089], [-8.522, 10.072, 11.089], [1.107, 3.763, 11.089], [-1.218, 1.439, 11.089], [0.443, 7.084, 11.089], [-1.882, 4.759, 11.089], [-4.206, 2.435, 11.089], [-2.546, 8.08, 11.089], [-4.87, 5.755, 11.089], [-7.194, 3.431, 11.089], [-5.534, 9.076, 11.089], [-7.858, 6.751, 11.089], [0.553, 1.882, 9.891], [2.214, 7.526, 9.891], [-0.111, 5.202, 9.891], [-2.435, 2.878, 9.891], [-0.775, 8.522, 9.891], [-3.099, 6.198, 9.891], [-5.423, 3.874, 9.891], [-3.763, 9.518, 9.891], [-6.087, 7.194, 9.891], [-8.412, 4.87, 9.891], [-6.751, 10.514, 9.891], [-9.076, 8.19, 9.891], [0.0, 0.0, 8.697], [1.66, 5.645, 8.697], [-0.664, 3.32, 8.697], [-2.988, 0.996, 8.697], [-1.328, 6.641, 8.697], [-3.652, 4.316, 8.697], [-5.977, 1.992, 8.697], [-4.316, 7.637, 8.697], [-6.641, 5.313, 8.697], [-8.965, 2.988, 8.697], [-7.305, 8.633, 8.697], [-9.629, 6.309, 8.697], [-10.182, 4.427, 7.067], [-8.522, 10.072, 7.067], [1.107, 3.763, 7.067], [-1.218, 1.439, 7.067], [0.443, 7.084, 7.067], [-1.882, 4.759, 7.067], [-4.206, 2.435, 7.067], [-2.546, 8.08, 7.067], [-4.87, 5.755, 7.067], [-7.194, 3.431, 7.067], [-5.534, 9.076, 7.067], [-7.858, 6.751, 7.067]]}}], "notes_on_the_results": {"why_null": "Values of spacing_between_outer_planes_A that aren't known to be sound are left out."}, "run_times": ["starting structure from the learned potential PET-MAD (162 atoms): 93 s on 16 vCPUs (AMD EPYC).", "r²SCAN+rVV10 relaxation in our DFT code (162 atoms): 551 s on 60 vCPUs (Intel Xeon).", "r²SCAN+rVV10 single point in our DFT code (162 atoms): 390 s on 60 vCPUs (Intel Xeon).", "r²SCAN+rVV10 single points on the whole and its two parts in our DFT code (162 atoms): 159 s on 60 vCPUs (AMD EPYC).", "HSE06 run on the free sheet of BiOI for its spin–orbit shifts, without the coupling, started from r²SCAN, in our DFT code (6 atoms): 30 s on 16 vCPUs (Intel Xeon).", "HSE06 run on the free sheet of BiOI for its spin–orbit shifts, with the coupling, started from r²SCAN, in our DFT code (6 atoms): 369 s on 16 vCPUs (Intel Xeon)."]}